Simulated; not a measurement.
{"material": "amorphous AlNbO₄ on monolayer WSe₂", "family": "amorphous insulators on monolayer channels", "design": {"channel": "WSe2", "host": "Nb", "guest": "Al", "share": 0.5, "nitrogen": 0}, "what": "one periodic stack of amorphous AlNbO₄ and monolayer WSe₂, with two interfaces", "formula": "Al21Nb21W12H8O88Se24", "method": "A stack is periodic, with one perfect trigonal prismatic sheet of 12 formula units between the two faces of a film of the insulator. The film was melted and quenched alone by the learned potential PET-MAD, with every mass set to 25 u, and four hydrogens on each face, which extra anions balance (two H₂O in an oxide). Restraints kept it within 21 Å, the anions apart, and each hydrogen on an anion near its face. That potential, with D3's dispersion, laid the sheet on the film and set the stack's height. Then r²SCAN+rVV10 relaxed its atoms for up to about eight steps at Γ, and r²SCAN at one other k-point lined up the sheet and the film's middle by the potentials at their atoms. The insulator's edges are medians over 6 cells of the glass alone, which PET-MAD quenched and r²SCAN relaxed. They are from PBE0 with 1/ε∞ of exact exchange, in one snapshot of PET-MAD's zero-point and 300 K vibrations. The sheet is cut from the 2H crystal, as r²SCAN+rVV10 relaxes that. Its edges are the free sheet's in HSE06, each moved as spin–orbit coupling moves r²SCAN's. The code is our DFT code, but for the crystal, the spin–orbit shifts and the glass's ε∞, which are VASP's.", "check_against_measurements": {"summary": "This method failed its check, against 20 barriers for holes by photoemission on MoS₂ and WS₂ of one or more layers. A change of insulator was 1.31 eV off (root mean square), where 0.5 was allowed and predicting no change gives 1.28. The values were 1.0 eV off, and the worst, one each of TiO₂ and ZnO, 2.5 eV. Three changes of channel on silica were 0.95 eV off, against 0.57. Six conduction edges by internal photoemission were from 0.4 eV too low to 1.4 eV too high. These figures are from before hydrogen was tethered to the anions in the melt. The channel's gap, which the barrier for electrons subtracts, is unchecked, as are the density, the permittivity and the bonds.", "properties": {}}, "caveats": ["The barriers rest on the dipoles of the film's faces, which the potential and the assumed amount of hydrogen set, and the standard errors leave that out. The potential feels no long-range field, and nothing keeps a film unpolarised. So a stack's barriers are for the film's middle, between faces whose own can differ by 2 eV. An insulator that is grown on a sheet may meet it quite differently, and its screening of the sheet's gap isn't included.", "A stack has a gap if r²SCAN gives it over 0.3 eV at its one k-point. The others are averaged in, and the mean is unsound if they are the majority.", "By our own rule, a cell is partly crystallised if its cations' strongest Bragg peak is over half a perfect crystal's. Glassy ones have 0.15 to 0.4 of it, and some lie between.", "The hybrid's gaps of these glasses can miss those of real films by about 2 eV either way. Silica's is 9.9 eV against a measured 8.9 (Afanas'ev and Stesmans, 2000).", "The quick quench leaves defects in some films, such as molecules of water, or silicon with under four anions."], "this_stack": {"electron_barrier_ev": 0.154, "hole_barrier_ev": 3.951, "r2scan_gap_at_one_k_point_ev": 1.341}, "mean_of_all_stacks": {"electron_barrier_ev": 0.143, "hole_barrier_ev": 3.961, "percent_with_a_gap": 93.75}, "partly_crystallised": false, "strongest_bragg_peak_of_the_cations": 0.259, "closest_pair_across_without_hydrogen": {"atoms": "Se–O", "angstrom": 2.89}, "hydrogens_on_no_anion": 0, "oxygens_with_two_or_more_hydrogens": 3, "quench_ps": 14.4, "structure_from_learned_potential": {"lattice_angstrom": [[11.424, 0.0, 0.0], [-5.712, 9.894, 0.0], [0.0, 0.0, 25.936]], "sites_fractional": [["W", 0.1775, 0.69, 0.0576], ["Se", 0.8451, 0.3565, 0.993], ["Se", 0.8429, 0.3549, 0.1212], ["W", 0.344, 0.0226, 0.0569], ["Se", 0.0107, 0.6892, 0.9934], ["Se", 0.0101, 0.6886, 0.1213], ["W", 0.1767, 0.1882, 0.0574], ["Se", 0.8442, 0.8555, 0.9935], ["Se", 0.8439, 0.8562, 0.1214], ["W", 0.3441, 0.5218, 0.0576], ["Se", 0.0106, 0.1885, 0.9934], ["Se", 0.01, 0.1882, 0.1217], ["W", 0.512, 0.8563, 0.0562], ["Se", 0.1773, 0.5232, 0.9947], ["Se", 0.1772, 0.5224, 0.1217], ["W", 0.5108, 0.3558, 0.0573], ["Se", 0.1767, 0.0218, 0.9932], ["Se", 0.1778, 0.0222, 0.1213], ["W", 0.6771, 0.689, 0.0576], ["Se", 0.3433, 0.3548, 0.9935], ["Se", 0.3436, 0.355, 0.1216], ["W", 0.8434, 0.0225, 0.0573], ["Se", 0.5105, 0.6875, 0.993], ["Se", 0.5102, 0.6897, 0.1209], ["W", 0.6773, 0.1894, 0.0564], ["Se", 0.3437, 0.8556, 0.9928], ["Se", 0.347, 0.8568, 0.1201], ["W", 0.8435, 0.5222, 0.0573], ["Se", 0.5103, 0.1894, 0.9927], ["Se", 0.5108, 0.1887, 0.1209], ["W", 0.0109, 0.8557, 0.0576], ["Se", 0.6772, 0.5232, 0.9938], ["Se", 0.677, 0.5223, 0.1217], ["W", 0.0099, 0.3547, 0.0577], ["Se", 0.6783, 0.0231, 0.9922], ["Se", 0.6767, 0.0234, 0.1204], ["Al", 0.6124, 0.2376, 0.4321], ["Nb", 0.345, 0.0699, 0.6021], ["Nb", 0.7195, 0.4102, 0.716], ["O", 0.9196, 0.1699, 0.7572], ["Nb", 0.1593, 0.5849, 0.7669], ["O", 0.0409, 0.0653, 0.2823], ["O", 0.8797, 0.8046, 0.8031], ["O", 0.2037, 0.1457, 0.8774], ["O", 0.0926, 0.3048, 0.3635], ["O", 0.3415, 0.3578, 0.3057], ["O", 0.5721, 0.8003, 0.6123], ["Al", 0.1613, 0.0283, 0.7003], ["Al", 0.977, 0.3203, 0.5191], ["Al", 0.7462, 0.8314, 0.4831], ["O", 0.1588, 0.895, 0.8482], ["O", 0.068, 0.4595, 0.8177], ["O", 0.7135, 0.9569, 0.4599], ["O", 0.7277, 0.7791, 0.7098], ["O", 0.6265, 0.0959, 0.4273], ["O", 0.7403, 0.9125, 0.359], ["O", 0.3112, 0.9849, 0.4251], ["O", 0.217, 0.6929, 0.4738], ["O", 0.5374, 0.391, 0.7103], ["Nb", 0.3574, 0.8605, 0.4482], ["Nb", 0.0331, 0.9203, 0.3249], ["O", 0.1991, 0.8508, 0.2124], ["Nb", 0.4122, 0.3157, 0.5066], ["O", 0.5744, 0.6981, 0.3058], ["O", 0.1457, 0.3725, 0.8875], ["O", 0.6244, 0.8242, 0.8008], ["O", 0.1478, 0.8413, 0.3207], ["O", 0.8285, 0.4964, 0.538], ["O", 0.7421, 0.0424, 0.6738], ["O", 0.5311, 0.1606, 0.5965], ["O", 0.1063, 0.3462, 0.2691], ["Nb", 0.4927, 0.8743, 0.7931], ["O", 0.656, 0.3314, 0.7841], ["O", 0.0189, 0.8642, 0.7106], ["Al", 0.6064, 0.4405, 0.3923], ["O", 0.1983, 0.1026, 0.3548], ["Al", 0.8582, 0.7437, 0.688], ["O", 0.7626, 0.5811, 0.361], ["Nb", 0.733, 0.7467, 0.3506], ["Nb", 0.5606, 0.4082, 0.8316], ["O", 0.4934, 0.5441, 0.6261], ["O", 0.6182, 0.0336, 0.3271], ["Al", 0.4226, 0.5351, 0.3198], ["Nb", 0.0523, 0.8366, 0.7903], ["Al", 0.6448, 0.855, 0.6743], ["O", 0.6697, 0.0104, 0.5581], ["Al", 0.6431, 0.9653, 0.3942], ["O", 0.6741, 0.4255, 0.8837], ["O", 0.3552, 0.4399, 0.5306], ["O", 0.4731, 0.933, 0.5065], ["O", 0.855, 0.7288, 0.6212], ["O", 0.4153, 0.837, 0.2717], ["Al", 0.5122, 0.7598, 0.2559], ["O", 0.3511, 0.2318, 0.6328], ["O", 0.3004, 0.2295, 0.4518], ["O", 0.7361, 0.3931, 0.4127], ["Al", 0.2646, 0.0736, 0.8354], ["O", 0.3226, 0.1333, 0.5389], ["O", 0.2041, 0.6933, 0.694], ["O", 0.1424, 0.4453, 0.7186], ["Nb", 0.1579, 0.2372, 0.3142], ["O", 0.9438, 0.8716, 0.3843], ["O", 0.6308, 0.0773, 0.7693], ["Nb", 0.2563, 0.533, 0.4992], ["O", 0.557, 0.3894, 0.5641], ["O", 0.8956, 0.8898, 0.5165], ["O", 0.1163, 0.367, 0.4769], ["Nb", 0.1005, 0.2699, 0.7402], ["O", 0.5235, 0.5362, 0.3751], ["O", 0.8607, 0.796, 0.2939], ["Nb", 0.8212, 0.1055, 0.6017], ["O", 0.8076, 0.3111, 0.7104], ["O", 0.1313, 0.1651, 0.6941], ["O", 0.289, 0.567, 0.341], ["O", 0.7097, 0.2362, 0.8705], ["O", 0.6501, 0.8765, 0.2217], ["O", 0.3517, 0.9086, 0.7585], ["O", 0.129, 0.5972, 0.265], ["O", 0.6307, 0.5726, 0.7975], ["O", 0.69, 0.4037, 0.6389], ["Nb", 0.9627, 0.8798, 0.5813], ["O", 0.0512, 0.7773, 0.5448], ["Al", 0.3205, 0.1377, 0.4018], ["O", 0.0607, 0.6775, 0.7776], ["O", 0.495, 0.2518, 0.3892], ["O", 0.3008, 0.0093, 0.6787], ["Nb", 0.001, 0.6202, 0.511], ["O", 0.3799, 0.5911, 0.4475], ["Al", 0.5393, 0.5993, 0.4484], ["O", 0.3793, 0.9032, 0.6108], ["Nb", 0.692, 0.3183, 0.5617], ["O", 0.5509, 0.4517, 0.4599], ["O", 0.7942, 0.2619, 0.6037], ["O", 0.9808, 0.2119, 0.5666], ["Al", 0.6712, 0.0679, 0.4919], ["O", 0.4632, 0.8418, 0.4002], ["O", 0.3308, 0.6832, 0.7945], ["O", 0.5026, 0.8433, 0.7077], ["O", 0.6025, 0.692, 0.5148], ["Al", 0.5832, 0.154, 0.8204], ["O", 0.4434, 0.1825, 0.8303], ["O", 0.3737, 0.6778, 0.5537], ["Al", 0.5069, 0.6453, 0.5732], ["O", 0.8015, 0.2443, 0.5044], ["Nb", 0.112, 0.4685, 0.3209], ["O", 0.9624, 0.634, 0.4435], ["O", 0.5736, 0.2432, 0.498], ["O", 0.0645, 0.4994, 0.5362], ["O", 0.1855, 0.0315, 0.7707], ["O", 0.9845, 0.4967, 0.3556], ["O", 0.7019, 0.7279, 0.428], ["Al", 0.8772, 0.5363, 0.3893], ["O", 0.2088, 0.3029, 0.7953], ["Al", 0.4804, 0.8609, 0.5704], ["O", 0.8295, 0.5945, 0.7187], ["Nb", 0.2279, 0.7859, 0.268], ["O", 0.8761, 0.9723, 0.6136], ["O", 0.132, 0.9865, 0.6121], ["Al", 0.2422, 0.305, 0.8623], ["O", 0.4182, 0.4093, 0.8646], ["Al", 0.7714, 0.1492, 0.7288], ["Al", 0.712, 0.7435, 0.7807], ["Nb", 0.3444, 0.8611, 0.6897], ["O", 0.3987, 0.5825, 0.2459], ["Nb", 0.51, 0.395, 0.6384], ["O", 0.4985, 0.9739, 0.8479], ["H", 0.3115, 0.5357, 0.2296], ["H", 0.5331, 0.9693, 0.3093], ["H", 0.6872, 0.0389, 0.3038], ["H", 0.7323, 0.8735, 0.225], ["H", 0.7031, 0.3424, 0.8808], ["H", 0.1731, 0.4319, 0.9169], ["H", 0.0972, 0.4209, 0.8498], ["H", 0.8019, 0.2656, 0.861]]}, "structure_after_r2scan": {"lattice_angstrom": [[11.424, 0.0, 0.0], [-5.712, 9.894, 0.0], [0.0, 0.0, 25.936]], "sites_fractional": [["W", 0.1469, 0.6905, 0.0553], ["Se", 0.8146, 0.357, 0.9914], ["Se", 0.8128, 0.3555, 0.1198], ["W", 0.3135, 0.0228, 0.055], ["Se", 0.9797, 0.6897, 0.9908], ["Se", 0.9807, 0.689, 0.1203], ["W", 0.146, 0.1875, 0.0558], ["Se", 0.8138, 0.8556, 0.9914], ["Se", 0.8138, 0.8561, 0.1199], ["W", 0.3141, 0.5226, 0.0556], ["Se", 0.9803, 0.1885, 0.9912], ["Se", 0.9797, 0.1883, 0.1205], ["W", 0.4813, 0.8563, 0.0542], ["Se", 0.1465, 0.5226, 0.9922], ["Se", 0.1472, 0.5233, 0.1199], ["W", 0.4806, 0.3561, 0.0555], ["Se", 0.1458, 0.0214, 0.991], ["Se", 0.1476, 0.0218, 0.1204], ["W", 0.6465, 0.689, 0.0557], ["Se", 0.3125, 0.3543, 0.9917], ["Se", 0.3134, 0.3554, 0.12], ["W", 0.8136, 0.0229, 0.0555], ["Se", 0.4806, 0.688, 0.9905], ["Se", 0.4797, 0.6902, 0.1196], ["W", 0.6466, 0.1891, 0.055], ["Se", 0.3134, 0.8564, 0.9902], ["Se", 0.3165, 0.8568, 0.1184], ["W", 0.8137, 0.5234, 0.0555], ["Se", 0.48, 0.1899, 0.9904], ["Se", 0.4803, 0.1889, 0.1196], ["W", 0.9808, 0.8555, 0.0559], ["Se", 0.6468, 0.5233, 0.9912], ["Se", 0.6469, 0.5226, 0.1202], ["W", 0.9798, 0.3546, 0.056], ["Se", 0.6485, 0.0237, 0.9901], ["Se", 0.6461, 0.0226, 0.1194], ["Al", 0.6139, 0.2302, 0.4374], ["Nb", 0.3495, 0.0737, 0.5974], ["Nb", 0.7248, 0.4148, 0.7147], ["O", 0.9393, 0.1881, 0.7505], ["Nb", 0.1785, 0.5958, 0.7612], ["O", 0.0506, 0.0536, 0.2852], ["O", 0.8857, 0.8012, 0.803], ["O", 0.2165, 0.1542, 0.8786], ["O", 0.0847, 0.2912, 0.3665], ["O", 0.3369, 0.3454, 0.3095], ["O", 0.5791, 0.8, 0.612], ["Al", 0.1747, 0.044, 0.7081], ["Al", 0.0147, 0.3195, 0.5255], ["Al", 0.7439, 0.8249, 0.4812], ["O", 0.1669, 0.8984, 0.8495], ["O", 0.0878, 0.4512, 0.8025], ["O", 0.7112, 0.9504, 0.4596], ["O", 0.7412, 0.7871, 0.7082], ["O", 0.6542, 0.1086, 0.4234], ["O", 0.7569, 0.9163, 0.3603], ["O", 0.3086, 0.9787, 0.4299], ["O", 0.2086, 0.6853, 0.4723], ["O", 0.5317, 0.3559, 0.7046], ["Nb", 0.3587, 0.8526, 0.4458], ["Nb", 0.0493, 0.9152, 0.3303], ["O", 0.1909, 0.836, 0.2175], ["Nb", 0.3971, 0.3216, 0.5152], ["O", 0.5744, 0.6885, 0.3153], ["O", 0.1587, 0.3857, 0.883], ["O", 0.6372, 0.8275, 0.7984], ["O", 0.1606, 0.8339, 0.3271], ["O", 0.8389, 0.4873, 0.5349], ["O", 0.7604, 0.0478, 0.6693], ["O", 0.5321, 0.1912, 0.6131], ["O", 0.1031, 0.3342, 0.2716], ["Nb", 0.5107, 0.8825, 0.7895], ["O", 0.6687, 0.3351, 0.783], ["O", 0.031, 0.8773, 0.7121], ["Al", 0.5918, 0.4293, 0.3986], ["O", 0.1934, 0.0943, 0.363], ["Al", 0.8731, 0.7521, 0.6872], ["O", 0.7438, 0.5642, 0.3615], ["Nb", 0.7489, 0.7514, 0.3511], ["Nb", 0.5739, 0.4134, 0.8335], ["O", 0.5244, 0.548, 0.6271], ["O", 0.6323, 0.0282, 0.3228], ["Al", 0.4162, 0.523, 0.3255], ["Nb", 0.0609, 0.8386, 0.7914], ["Al", 0.6563, 0.8604, 0.6724], ["O", 0.6677, 0.0125, 0.5569], ["Al", 0.6541, 0.9685, 0.393], ["O", 0.6966, 0.4432, 0.8801], ["O", 0.3747, 0.4695, 0.5408], ["O", 0.4647, 0.9162, 0.5036], ["O", 0.8755, 0.7387, 0.6208], ["O", 0.4147, 0.8214, 0.2729], ["Al", 0.5182, 0.7499, 0.2616], ["O", 0.3412, 0.2487, 0.6122], ["O", 0.2876, 0.2271, 0.4604], ["O", 0.7263, 0.3935, 0.4215], ["Al", 0.2767, 0.0786, 0.8383], ["O", 0.3638, 0.1324, 0.5307], ["O", 0.2221, 0.7154, 0.6907], ["O", 0.1819, 0.4681, 0.7106], ["Nb", 0.1537, 0.2275, 0.3163], ["O", 0.9476, 0.8569, 0.3874], ["O", 0.6476, 0.0865, 0.764], ["Nb", 0.2666, 0.5505, 0.504], ["O", 0.5647, 0.3852, 0.5569], ["O", 0.9002, 0.8743, 0.5084], ["O", 0.1585, 0.367, 0.4878], ["Nb", 0.1238, 0.297, 0.7413], ["O", 0.4921, 0.5056, 0.3839], ["O", 0.8751, 0.7924, 0.2967], ["Nb", 0.8344, 0.1088, 0.5973], ["O", 0.8146, 0.3201, 0.7055], ["O", 0.1587, 0.1866, 0.6981], ["O", 0.2786, 0.5533, 0.3444], ["O", 0.7289, 0.2407, 0.8647], ["O", 0.6603, 0.8769, 0.2329], ["O", 0.3729, 0.9328, 0.7561], ["O", 0.1216, 0.5829, 0.2693], ["O", 0.6318, 0.5673, 0.7906], ["O", 0.7102, 0.4303, 0.6351], ["Nb", 0.9705, 0.8746, 0.5733], ["O", 0.0555, 0.7671, 0.5417], ["Al", 0.3111, 0.1311, 0.4123], ["O", 0.0764, 0.6858, 0.7755], ["O", 0.4866, 0.2407, 0.4005], ["O", 0.2985, 0.0216, 0.6745], ["Nb", 0.0087, 0.6154, 0.5056], ["O", 0.3879, 0.6155, 0.4507], ["Al", 0.5316, 0.5946, 0.4492], ["O", 0.3981, 0.9226, 0.6087], ["Nb", 0.7051, 0.325, 0.5668], ["O", 0.5345, 0.4427, 0.4673], ["O", 0.7948, 0.2606, 0.6059], ["O", 0.0119, 0.2359, 0.5832], ["Al", 0.6926, 0.0825, 0.4909], ["O", 0.4715, 0.8536, 0.396], ["O", 0.3464, 0.6986, 0.7922], ["O", 0.5174, 0.8564, 0.706], ["O", 0.6046, 0.6919, 0.5152], ["Al", 0.5945, 0.1615, 0.8142], ["O", 0.4558, 0.189, 0.8304], ["O", 0.3775, 0.6836, 0.5578], ["Al", 0.5097, 0.6396, 0.5744], ["O", 0.8511, 0.2218, 0.5071], ["Nb", 0.1016, 0.453, 0.3236], ["O", 0.9589, 0.6291, 0.44], ["O", 0.6208, 0.2081, 0.5061], ["O", 0.0753, 0.4983, 0.5349], ["O", 0.1982, 0.0366, 0.7748], ["O", 0.9654, 0.473, 0.357], ["O", 0.6956, 0.7171, 0.4269], ["Al", 0.8631, 0.5228, 0.3888], ["O", 0.2303, 0.3143, 0.796], ["Al", 0.4944, 0.8682, 0.5695], ["O", 0.8358, 0.6001, 0.7178], ["Nb", 0.2283, 0.7714, 0.271], ["O", 0.8769, 0.9695, 0.6], ["O", 0.1428, 0.9961, 0.5951], ["Al", 0.263, 0.3151, 0.8631], ["O", 0.4363, 0.4196, 0.8694], ["Al", 0.7882, 0.1604, 0.7234], ["Al", 0.7195, 0.7403, 0.7784], ["Nb", 0.3608, 0.8831, 0.6883], ["O", 0.409, 0.5719, 0.2525], ["Nb", 0.5148, 0.3842, 0.634], ["O", 0.5222, 0.9874, 0.8438], ["H", 0.3303, 0.5214, 0.2313], ["H", 0.5416, 0.9713, 0.308], ["H", 0.6903, 0.0192, 0.2974], ["H", 0.7415, 0.8725, 0.2283], ["H", 0.7355, 0.3288, 0.8769], ["H", 0.1596, 0.4307, 0.915], ["H", 0.1182, 0.4133, 0.8532], ["H", 0.7282, 0.1874, 0.8938]]}, "definitions": "The barrier for holes is the channel's valence edge less the insulator's, and that for electrons is the insulator's conduction edge less the channel's. By our own rule, the glass's valence edge passes over one filled level for every 20 anions, which in oxides usually puts it 0.2 to 0.7 eV under the highest, and with nitrogen can put it further. Its conduction edge passes over up to as many empty levels that are spread over fewer than ten atoms.", "run_times": ["r²SCAN and HSE06 on the channel in our DFT code, 2 runs (3 to 12 atoms): 24 to 45 s each on 16 vCPUs (AMD EPYC, Intel Xeon).", "melt, quench and vibrations of the glass with PET-MAD, 6 runs (108 atoms): 1,263 to 2,820 s each on 4 vCPUs (AMD EPYC, Intel Xeon).", "r²SCAN relaxation of the glass in our DFT code, 6 runs (108 atoms): 169 to 514 s each on 16 vCPUs (AMD EPYC, Intel Xeon).", "levels of the glass in our DFT code, once with HSE06 and twice with dielectric-dependent PBE0, 6 runs (108 atoms): 266 to 486 s each on 16 vCPUs (AMD EPYC, Intel Xeon).", "melt and quench of the film with PET-MAD, 16 runs (138 atoms): 1,612 to 2,773 s each on 4 vCPUs (AMD EPYC).", "relaxation of the sheet on the film with PET-MAD and D3, 16 runs (174 atoms): 408 to 718 s each on 4 vCPUs (AMD EPYC).", "r²SCAN+rVV10 relaxation of the stack in our DFT code, 16 runs (174 atoms): 78 to 182 s each on 16 vCPUs (AMD EPYC)."]}